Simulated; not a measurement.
{"formula": "Ba2CuS3", "space_group": "Immm", "property": "orbital make-up of the electronic states", "method": {"name": "r²SCAN+rVV10, with Löwdin's projections of the states", "program": "our DFT code", "known_error": "In our tests on 61 crystals, our DFT code and VASP agreed within 0.05 eV on a centre and 1 point on a share nine times in ten, but another choice of orbitals often changes a share by 10 to 60% of itself, and typically moves a centre by 0.1 eV, or by 0.3 for an early metal's d and 0.7 for a metal's p."}, "notes": ["Our DFT code projects the states on free atoms' orbitals, made orthogonal by Löwdin's method, and our own script averages over energy, so counts and shares are approximate.", "A shell's centre is the mean energy of the middle 80% of its filled states, over all its element's atoms, and its marks are the means around their 10% and 90% points. Its count includes its share of the bonds, so a formally empty shell has one too.", "Energies are from the Fermi level, and states are counted down to −12 eV, or −17 for Ba 5p and S 3p. A shell may have gaps between its marks, so its centre is a mean and needn't be a level. Weight in a distant band can pull a mark far out, and the centre too.", "Densities of states are of both spins, and are converged to about 5%, except beside narrow peaks and in dips. Those at the Fermi level are averaged over about 0.1 eV, so beside a steep edge they take in its tail.", "The rest of the states lies in shells that aren't named, such as most elements' outer s, or in no orbital, as between the atoms. Most metals' empty p shells aren't projected on, so their neighbours' counts and shares take in part of that weight.", "The empty d shell of Ba is projected on for the shares, and not for the counts.", "The d shell of Ba is wide enough to take in part of the neighbours' states, so its weight at the Fermi level can be too high.", "These states are calculated without spin–orbit coupling, which would split Ba 5p."], "structure": {"cell": {"a": 4.329, "b": 4.799, "c": 15.301}, "sites": [["Ba", "4i", 0, 0, 0.3547], ["Cu", "2a", 0, 0, 0], ["S", "2d", 0.5, 0, 0.5], ["S", "4i", 0, 0, 0.1494]], "relaxed_in": "r²SCAN+rVV10", "starting_structure": "a calculated one from the Open Quantum Materials Database"}, "values": {"filled_shells": {"Ba 5p": {"electrons_per_atom": 6.0, "centre_eV": -12.57, "lower_mark_eV": -13.5, "upper_mark_eV": -11.5}, "Cu 3d": {"electrons_per_atom": 9.6, "centre_eV": -2.94, "lower_mark_eV": -4.1, "upper_mark_eV": -1.6}, "S 3p": {"electrons_per_atom": 5.2, "centre_eV": -2.45, "lower_mark_eV": -4.5, "upper_mark_eV": -1.0}}, "states_at_the_fermi_level_per_eV_per_atom": 0.11, "mean_states_per_eV_per_atom_in_ranges_from_the_fermi_level": {"−1.5 to 0 eV": 0.49, "−0.3 to 0 eV": 0.11, "0 to 0.3 eV": 0.12, "0 to 1.5 eV": 0.13}, "shares_at_the_fermi_level_percent": {"S 3p": 59, "Cu 3d": 28, "Ba 5d": 5, "the rest": 8}, "states_at_the_fermi_level_per_eV_per_atom_of_its_element": {"Ba 5d": 0.018, "Cu 3d": 0.19, "S 3p": 0.13}}, "ground_state": {"method": "r²SCAN+rVV10", "program": "our DFT code", "energy_above_hull_meV_per_atom": 49, "magnetic_order": "none"}, "notes_on_the_results": {"notes": ["Within 1.5 eV of the Fermi level the density of states, per eV and atom and averaged over about 0.1 eV, is highest (1.62) at the lower end of that range. Within 1.5 eV of the Fermi level it is lowest (0.008) at +1.05 eV."]}, "run_times": {"this_property": ["Our DFT code, r²SCAN+rVV10 single point with density of states, 2 runs (6 atoms, 9×9×9 k-mesh, 16×16×16 k-mesh for the density of states): 19 to 28 s each on 16 vCPUs (AMD EPYC).", "Of these, the runs added for the analysis of the shells (methods run: r²SCAN+rVV10) used 7.5 vCPU-minutes.", "Of these, the runs added for the analysis of the Fermi level (methods run: r²SCAN+rVV10) used 5.1 vCPU-minutes.", "A calculation may also rest on runs that weren't added for it."]}}